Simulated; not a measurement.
{"step": "the O vacancy + H₂ → 2 H on its cations", "site": "a vacancy of O", "place": "1.8 Å into the amorphous HfO₂ from interface 1, amorphous InGaZn₄O₇ under amorphous HfO₂", "stack": "amorphous HfO₂ on amorphous InGaZn₄O₇", "series": ["the reactions of one O vacancy (at O238, a vacancy of O) in a stack of amorphous HfO₂ on amorphous InGaZn₄O₇, by the reagent", "the step the O vacancy + H₂ → 2 H on its cations, at the O vacancy of amorphous HfO₂ in a stack of amorphous HfO₂ on amorphous InGaZn₄O₇, by its depth at interface 1, amorphous InGaZn₄O₇ under amorphous HfO₂"], "model": "The clean cell has 263 atoms and is 11.0 × 11.0 Å in the plane. It repeats 14 Å of amorphous InGaZn₄O₇ and 12 Å of amorphous HfO₂, with no vacuum. The periodic stack has 14 Å of amorphous InGaZn₄O₇ and 12 Å of amorphous HfO₂, with two abrupt interfaces and no hydrogen. Both glasses were melted and quenched together, with walls to keep their cations from mixing, on the learned potential NEP89, and then annealed on the learned potential PET-MAD, while a restraint kept the layers from polarising along the normal. This one was chosen from 10 that r²SCAN relaxed, by their energies, gaps, built-in fields and odd coordinations. r²SCAN aged it by keeping whichever of 560 local disturbances lowered it, and relaxed its atoms and its period at a fixed area. It is one model of many possible local structures.", "method": "Plane-wave PAW DFT in our DFT code, with waves that fade out about a cutoff of 510 eV and end at 561, the one k-point (¼, ¼, ¼) and 0.01 eV of Gaussian smearing. A model of springs sketched routes for this step, with its possible partners and the sides from which they meet. A learned potential followed those, and proposed 2 routes. The meta-GGA r²SCAN took a single point at each one's top, and relaxed the ends of each, with all atoms free in a fixed lattice. It ran a climbing-image nudged elastic band of five inner images on 2 of them, and the one with about the lowest top is given, with a preference for the named bonds and for low ends. That path dipped under an end, so it was run again from the dip. The screened hybrid HSE06 then relaxed that route's ends and band again. The values in the double range-separated hybrid HISS are single points on HSE06's structures. The values in r²SCAN+rVV10 and the GGA RPBE are single points on r²SCAN's structures. The periodic images of each stage's fitted dipole are removed by this study's own model of layered dielectrics. Every functional's start, top and end were solved with a search for lower electronic states. This is one step at one site of one model, and another mechanism can be lower. The energies have no vibrations, tunnelling or temperature.", "known_errors": "Against 10 measured activation energies of H₂'s reaction with dangling bonds and of the H's loss, with zero-point terms, HSE06 was 0.35 eV off on average (16% of their size). That missed our marks, but beat predicting no change between like cases. The others' mean misses were: HISS 0.36 eV (17%), r²SCAN 0.39 eV (18%). At the Si and Ge of a channel, its barriers counted from H₂ in the gas were on average 0.33 eV too low (21%), and its energies to free an H atom 0.48 eV too high (18%). Some of the measured barriers count from H₂ dissolved in the oxide, which could move that first error by 0.1 eV (6%) either way. Those are all in Si, SiGe, SiC or SiO₂, and no other material's, passivant's or step's energy was checked. In 162 cases drawn at random, a wider search from another seed found a top over 0.1 eV lower in r²SCAN for 11, by up to 1.05 eV (65% of its barrier). In 124 cases, VASP's r²SCAN barrier on the same structures differed by 0.01 eV on average (0.9%).", "notes": ["In HSE06 and r²SCAN an atom over 5 Å away moves by over 0.4 Å between the ends, so the energies may include a change in the stack itself.", "In r²SCAN another route's start, with the reactants placed otherwise, lies 0.23 eV under this one's, so the barrier from there is that much higher.", "In HSE06, HISS, r²SCAN, r²SCAN+rVV10 and RPBE the start has two electrons in the stack's own bands, or on atoms further from the site. Its energy then may depend on this thin cell, so no barrier or reaction energy uses it."], "conventions": "The reaction energy is the end's less the start's. Each is this route's own local minimum, with the reactants or the products side by side, and their lowest form can lie well under it. Atoms keep their numbers in the clean stack, but for added ones and the site's own H, which follow those, and z runs across the layers. Each near atom is given in one periodic image, so a bond may cross the cell's edge. An IAO charge is an atom's charge in our DFT code's intrinsic atomic orbitals.", "bonds_in_HSE06": {"broken": ["Ga6–O131", "Hf158–O210", "Hf168–O210", "Hf172–O250", "Hf174–H264", "H264–H265"], "formed": ["Ga6–H264", "Ga9–O241", "Zn37–O210", "Zn59–O122", "Hf145–H265", "Hf157–O250", "Hf162–H264", "Hf168–H265", "Hf170–H265", "Hf181–O251"]}, "reverse_barrier_eV": {"HSE06": 1.67, "HISS": 1.94, "r²SCAN": 1.51, "r²SCAN+rVV10": 1.48, "RPBE": 1.29}, "paths": {"HSE06": {"distance_along_it_angstrom": [0.0, 1.14, 2.45, 4.07, 5.74, 7.2, 8.63], "uncorrected_energy_eV": [0.0, 0.02, 0.09, 0.36, 1.27, 0.08, -0.41], "lengths_angstrom": {"Ga6–O131": [1.9, 1.9, 1.93, 2.78, 2.95, 3.03, 2.79], "Ga6–H264": [2.73, 2.39, 2.29, 2.23, 1.68, 1.51, 1.57], "Ga9–O241": [2.69, 2.7, 2.6, 2.22, 2.15, 2.17, 2.16], "Zn37–O210": [3.17, 3.13, 2.38, 2.2, 2.11, 2.09, 2.07], "Zn59–O122": [3.18, 2.9, 2.2, 2.23, 2.21, 2.24, 2.24], "Hf145–H265": [3.88, 3.66, 3.49, 3.47, 2.9, 2.23, 2.15], "Hf157–O250": [3.27, 3.25, 3.1, 3.08, 2.31, 2.24, 2.21], "Hf158–O210": [2.47, 2.49, 3.04, 3.2, 3.22, 3.24, 3.29], "Hf162–H264": [4.42, 3.7, 3.77, 3.55, 3.52, 2.51, 2.1], "Hf168–O210": [2.51, 2.54, 3.19, 3.35, 3.53, 3.61, 3.67], "Hf168–H264": [2.97, 2.76, 2.67, 2.77, 2.35, 2.58, 3.1], "Hf168–H265": [2.77, 2.96, 2.89, 2.97, 2.15, 2.1, 2.08], "Hf170–H264": [2.65, 3.35, 3.33, 3.44, 3.37, 4.46, 5.41], "Hf170–H265": [3.35, 2.65, 2.65, 2.76, 2.34, 2.04, 2.01], "Hf172–O250": [2.59, 2.61, 2.7, 2.83, 2.91, 3.07, 3.14], "Hf174–H264": [2.27, 2.29, 2.33, 2.42, 3.11, 3.66, 4.48], "Hf181–O251": [3.03, 3.03, 2.98, 2.8, 2.84, 2.84, 2.67], "H264–H265": [0.75, 0.75, 0.75, 0.75, 1.05, 2.62, 3.54]}}, "r²SCAN": {"distance_along_it_angstrom": [0.0, 1.08, 2.71, 4.51, 6.13, 7.56, 9.19], "uncorrected_energy_eV": [0.0, 0.0, 0.06, 0.64, 1.4, 0.45, -0.12], "lengths_angstrom": {"Ga6–O131": [1.91, 1.91, 1.93, 2.81, 2.94, 3.01, 2.81], "Ga6–H264": [2.68, 2.35, 2.32, 2.19, 1.69, 1.51, 1.56], "Ga9–O241": [2.67, 2.66, 2.64, 2.17, 2.16, 2.18, 2.16], "Zn37–O210": [3.14, 3.12, 2.49, 2.18, 2.12, 2.09, 2.08], "Zn59–O122": [3.24, 3.23, 2.13, 2.2, 2.22, 2.27, 2.26], "Hf145–H265": [3.87, 3.64, 3.61, 3.52, 2.85, 2.15, 2.15], "Hf157–O250": [3.25, 3.22, 2.94, 2.9, 2.28, 2.23, 2.2], "Hf158–O210": [2.53, 2.54, 2.99, 3.23, 3.23, 3.25, 3.29], "Hf162–H264": [4.42, 3.72, 3.78, 3.57, 3.64, 2.69, 2.1], "Hf168–O210": [2.51, 2.55, 3.1, 3.38, 3.52, 3.61, 3.67], "Hf168–H264": [3.01, 2.78, 2.69, 2.77, 2.39, 2.53, 3.09], "Hf168–H265": [2.79, 2.98, 2.91, 2.96, 2.18, 2.09, 2.08], "Hf170–H264": [2.65, 3.34, 3.32, 3.43, 3.26, 4.25, 5.4], "Hf170–H265": [3.34, 2.64, 2.64, 2.75, 2.26, 2.0, 2.0], "Hf172–O250": [2.63, 2.63, 2.82, 2.94, 2.97, 3.14, 3.15], "Hf174–H264": [2.27, 2.3, 2.3, 2.44, 3.07, 3.45, 4.47], "Hf181–O251": [3.01, 3.01, 2.96, 2.72, 2.82, 2.8, 2.67], "H264–H265": [0.75, 0.75, 0.75, 0.75, 1.03, 2.57, 3.53]}}}, "hydrogen's_vibrations_in_r²SCAN": {"moving_atoms_with_all_others_held": ["H264", "H265"], "harmonic_modes_per_cm": {"start": [422, 593, 745, 802, 961, 4243], "top": [397, 611, 964, 1098, 1132, 1380], "end": [615, 754, 898, 1368, 1521, 1982]}, "note": "The top's unstable mode needs atoms that are held here, so it isn't among these, and the top's zero-point term keeps a mode too many.", "zero_point_energy_to_add_eV": {"barrier": {"H": -0.135, "D": -0.096}, "reverse_barrier": {"H": -0.096, "D": -0.068}, "reaction_energy": {"H": -0.039, "D": -0.028}}}, "rates": {"about": "Estimates as (kT/h) exp(−barrier/kT), with any zero-point term above, and with no entropy or tunnelling. They are for atoms that already lie as at that end, so the supply of a reactant isn't in them. A barrier under 0.15 eV has none, nor has a path with no top between its ends, or an end that is held or that lies over a dip. The isotope ratio is from the harmonic partition functions of the modes above. An error of 0.1 eV is a factor of 18 at 125 °C, and of 6 at 400 °C.", "reverse at 125 °C": {"log10_per_second": {"HSE06": -7.0, "HISS": -10.4, "r²SCAN": -5.0, "r²SCAN+rVV10": -4.6, "RPBE": -2.2}, "spread_in_decades": 8.2, "rate_over_that_with_D_for_every_moving_H": 2.0}, "reverse at 400 °C": {"log10_per_second": {"HSE06": 1.4, "HISS": -0.7, "r²SCAN": 2.6, "r²SCAN+rVV10": 2.8, "RPBE": 4.2}, "spread_in_decades": 4.9, "rate_over_that_with_D_for_every_moving_H": 1.4}}, "electrons_in_HSE06": {"gap of amorphous InGaZn₄O₇, eV": 2.47, "start": {"iao_charges": {"H264": 0.03, "H265": 0.03, "Hf168": 1.56, "Hf145": 1.57, "Hf170": 1.53}}, "top": {"iao_charges": {"H264": -0.01, "H265": -0.17, "Hf168": 1.46, "Hf145": 1.55, "Hf170": 1.53}, "localised orbitals over the valence edge of amorphous InGaZn₄O₇": [{"eV": 2.04, "spin": "both", "filling": 1.0, "largest_shares": {"Ga6": 0.21, "H265": 0.17, "H264": 0.14, "O142": 0.07}}]}, "end": {"iao_charges": {"H264": -0.21, "H265": -0.29, "Hf168": 1.48, "Hf145": 1.51, "Hf170": 1.51}, "localised orbitals over the valence edge of amorphous InGaZn₄O₇": [{"eV": 5.51, "spin": "both", "filling": 0.0, "largest_shares": {"H265": 0.07, "Hf170": 0.07, "Hf168": 0.07, "Hf172": 0.04}}]}}, "ends_in_HSE06": {"start": [{"atom": "H264", "bonds_angstrom": {"H265": 0.749, "Hf174": 2.27}, "bond_angles_degrees": [82.8]}, {"atom": "H265", "bonds_angstrom": {"H264": 0.749}}, {"atom": "Hf168", "bonds_angstrom": {"O250": 2.038, "O77": 2.066, "O139": 2.1, "O131": 2.128, "O254": 2.144, "O218": 2.379, "O210": 2.512}}, {"atom": "Hf145", "bonds_angstrom": {"O78": 2.004, "O71": 2.005, "O236": 2.055, "O225": 2.161, "O131": 2.237, "O201": 2.287}}, {"atom": "Hf170", "bonds_angstrom": {"O250": 2.002, "O239": 2.016, "O262": 2.029, "O225": 2.095, "O234": 2.135, "O245": 2.353}}], "end": [{"atom": "H264", "bonds_angstrom": {"Ga6": 1.568, "Hf162": 2.097}, "bond_angles_degrees": [136.5]}, {"atom": "H265", "bonds_angstrom": {"Hf170": 2.012, "Hf168": 2.084, "Hf145": 2.152}, "bond_angles_degrees": [111.6, 115.8, 115.9]}, {"atom": "Hf168", "bonds_angstrom": {"O250": 2.016, "O131": 2.044, "O77": 2.048, "H265": 2.084, "O254": 2.118, "O139": 2.15, "O218": 2.707}}, {"atom": "Hf145", "bonds_angstrom": {"O71": 2.032, "O236": 2.056, "O78": 2.1, "H265": 2.152, "O131": 2.176, "O225": 2.23, "O201": 2.293}}, {"atom": "Hf170", "bonds_angstrom": {"H265": 2.012, "O239": 2.058, "O262": 2.08, "O250": 2.155, "O225": 2.175, "O234": 2.196, "O245": 2.275}}]}, "near_atoms_in_HSE06_angstrom": {"start": {"H265": [-0.64, -0.94, -0.33], "H264": [-0.88, -0.27, -0.11], "Hf168": [1.66, -1.1, 1.2], "O250": [0.38, 0.42, 1.64], "Hf170": [-0.92, 1.92, 1.39], "O131": [1.75, -0.23, -0.74], "O225": [-0.21, 2.57, -0.48], "O245": [-2.48, 0.85, -0.01], "Ga6": [0.73, -0.73, -2.26], "O254": [0.39, -2.52, 0.22], "O201": [0.61, 1.1, -2.65], "Hf145": [1.82, 1.99, -0.93], "Zn46": [-1.07, 2.01, -2.18], "Hf174": [-2.68, -0.77, -1.4], "O142": [-0.95, -1.47, -2.39], "O81": [-2.57, -2.29, 0.02], "O71": [2.2, 2.74, 0.89], "O139": [2.98, 0.35, 1.94], "Hf154": [-1.43, -2.91, 1.51], "O239": [-2.52, 1.31, 2.46], "O218": [0.3, -2.36, 2.7], "O262": [0.22, 2.97, 2.7], "O234": [-2.07, 3.65, 0.89], "O77": [2.93, -2.15, 2.45], "Hf172": [2.04, 1.88, 2.99], "Hf162": [1.26, -4.09, -0.65], "O236": [3.72, 1.43, -1.51], "O104": [1.67, -1.58, -3.6], "Hf157": [-0.23, -1.11, 4.47], "O78": [2.04, 3.52, -2.21], "O210": [3.84, -1.78, 0.16], "Hf158": [4.64, -0.84, 2.31], "O127": [2.7, -4.14, -2.1], "Zn50": [1.84, -3.56, -3.8], "O251": [3.62, 3.44, 2.95], "O241": [-3.05, 5.29, -1.16], "Zn37": [4.57, -3.32, -2.51], "Ga9": [-2.26, 4.83, -3.69], "O122": [-3.73, 3.76, -4.02], "Hf181": [4.73, -5.17, 4.45], "Zn59": [-2.81, 5.18, -6.72]}, "top, those over 0.1 Å from the start": {"H265": [0.0, 0.0, 0.0], "H264": [0.22, -0.72, -0.73], "Hf168": [1.44, -0.99, 1.26], "O250": [0.05, 0.04, 2.3], "Hf170": [-0.92, 1.66, 1.37], "O131": [2.42, -0.06, -0.26], "O225": [-0.15, 2.5, -0.43], "O245": [-2.5, 0.62, 0.05], "Ga6": [0.57, -1.03, -2.35], "O254": [0.37, -2.66, 0.42], "O201": [0.73, 0.92, -2.55], "Hf145": [1.95, 1.95, -0.91], "Zn46": [-0.95, 1.89, -2.12], "Hf174": [-2.8, -0.85, -1.46], "O142": [-1.28, -1.4, -2.84], "O81": [-2.5, -2.41, -0.15], "O71": [2.24, 2.67, 0.97], "O139": [2.79, 0.28, 2.34], "Hf154": [-1.47, -3.03, 1.49], "O218": [0.14, -2.63, 2.85], "O262": [0.19, 2.83, 2.72], "O234": [-2.03, 3.5, 0.9], "O77": [2.84, -2.22, 2.14], "Hf172": [2.05, 1.98, 3.17], "O236": [3.78, 1.51, -1.67], "O104": [1.57, -1.6, -3.83], "Hf157": [-0.19, -1.05, 4.33], "O210": [4.25, -2.25, -0.46], "Hf158": [4.53, -0.85, 2.43], "Zn50": [2.01, -3.54, -3.82], "O251": [3.68, 3.49, 3.04], "O241": [-2.97, 5.02, -1.44], "Zn37": [4.62, -3.18, -2.33], "Ga9": [-2.3, 4.86, -3.48], "O122": [-3.71, 4.19, -4.54], "Hf181": [4.7, -5.22, 4.36], "Zn59": [-2.93, 5.15, -6.37]}, "end, those over 0.1 Å from the start": {"H265": [0.47, 0.66, 0.28], "H264": [1.58, -2.12, -1.6], "Hf168": [1.39, -0.94, 1.26], "O250": [-0.09, -0.08, 2.32], "Hf170": [-0.88, 1.68, 1.36], "O131": [2.43, -0.21, -0.35], "O245": [-2.39, 0.64, 0.0], "Ga6": [0.73, -1.07, -2.39], "O254": [0.28, -2.49, 0.34], "O201": [0.72, 0.79, -2.46], "Hf145": [1.9, 1.85, -0.8], "Zn46": [-0.97, 1.87, -2.06], "Hf174": [-2.72, -0.88, -1.41], "O142": [-1.04, -1.54, -2.43], "O81": [-2.61, -2.43, -0.08], "O71": [2.27, 2.73, 1.0], "O139": [2.78, 0.35, 2.28], "Hf154": [-1.51, -3.02, 1.52], "O239": [-2.57, 1.2, 2.44], "O218": [0.11, -2.73, 2.83], "O262": [0.21, 2.81, 2.73], "O234": [-2.03, 3.5, 0.92], "O77": [2.78, -2.14, 2.17], "Hf172": [2.08, 2.02, 3.18], "Hf162": [1.25, -3.98, -0.69], "O236": [3.77, 1.48, -1.58], "O104": [1.61, -1.58, -3.97], "Hf157": [-0.22, -1.08, 4.28], "O78": [2.01, 3.42, -2.19], "O210": [4.32, -2.29, -0.51], "Hf158": [4.49, -0.84, 2.44], "O127": [2.7, -4.26, -2.17], "Zn50": [2.04, -3.56, -3.85], "O251": [3.71, 3.56, 3.11], "O241": [-2.98, 5.02, -1.43], "Zn37": [4.58, -3.24, -2.33], "Ga9": [-2.33, 4.84, -3.48], "O122": [-3.76, 4.19, -4.52], "Hf181": [4.66, -5.26, 4.33], "Zn59": [-2.94, 5.15, -6.37]}}, "other_routes_in_r²SCAN": ["Its top lies 0.15 eV over the given one's."], "run_times": ["r²SCAN relaxation in our DFT code (263 atoms): 108 s on 16 vCPUs (AMD EPYC).", "r²SCAN single point with a search for lower states in our DFT code, 5 runs (262 to 264 atoms): 173 to 810 s each on 32 vCPUs (AMD EPYC, Intel Xeon).", "sketches of the reaction's routes from a model of springs: 6 s on 2 vCPUs (AMD EPYC).", "searches for saddles and their ends with a learned potential, and not DFT (264 atoms): 55 s on one shared H100.", "r²SCAN single point in our DFT code, 2 runs (264 atoms): 79 to 106 s each on 16 vCPUs (AMD EPYC).", "r²SCAN relaxation of a reaction's end in our DFT code, 7 runs (262 to 264 atoms): 143 to 884 s each on 16 vCPUs (AMD EPYC).", "r²SCAN elastic band in our DFT code, 3 runs (264 atoms): 1,751 to 2,530 s each on 32 vCPUs (AMD EPYC).", "HSE06 relaxation in our DFT code (263 atoms): 42 s on one H200.", "HSE06 single point with a search for lower states in our DFT code (263 atoms): 1,211 s on 32 vCPUs (AMD EPYC).", "HSE06 relaxation of a reaction's end in our DFT code, 3 runs (262 to 264 atoms): 30 to 41 s each on one H100.", "HSE06 elastic band in our DFT code (264 atoms): 321 s on one H100.", "HSE06 single point with a search for lower states in our DFT code, 2 runs (264 atoms): 72 to 78 s each on one H100.", "HSE06 single point with a search for lower states in our DFT code, 2 runs (262 to 264 atoms): 67 to 68 s each on one H200.", "HISS single point with a search for lower states in our DFT code, 2 runs (262 to 264 atoms): 93 to 110 s each on one H200.", "HISS single point with a search for lower states in our DFT code (263 atoms): 1,617 s on 32 vCPUs (AMD EPYC).", "HISS single point with a search for lower states in our DFT code, 2 runs (264 atoms): 84 to 115 s each on one H100.", "RPBE single point with a search for lower states in our DFT code, 5 runs (262 to 264 atoms): 99 to 209 s each on 32 vCPUs (AMD EPYC, Intel Xeon).", "r²SCAN+rVV10 single point with a search for lower states in our DFT code, 5 runs (262 to 264 atoms): 142 to 450 s each on 32 vCPUs (AMD EPYC, Intel Xeon).", "r²SCAN displacements of hydrogen in our DFT code, 3 runs (264 atoms): 753 to 799 s each on 16 vCPUs (AMD EPYC)."]}